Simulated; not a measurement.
{"formula": "RuSbTe", "space_group": "P2_1/c", "property": "Seebeck coefficient against doping and temperature", "of": {"carriers": "electrons"}, "method": {"name": "Boltzmann equation at a constant relaxation time, on r²SCAN's bands with spin–orbit coupling", "program": "The DFT code and BoltzTraP2 26.3.1", "known_error": "In our tests on 18 doped crystals with gaps under 1 eV in r²SCAN, it missed 76 measured coefficients by 24 μV/K in the median, and nine in ten by under 100."}, "notes": ["BoltzTraP2 interpolated the bands from 308 k-points that symmetry leaves distinct, and misses further points near the edges by about 1 meV.", "Each mass is that of one parabolic band with as many electrons and the same conductivity or Seebeck coefficient. Those are of the electrons alone, and count the undoped crystal's own among them.", "The values without an axis are for grains of all orientations side by side. In so low a symmetry the axes are the conductivity's principal ones, which are found anew at each doping and temperature.", "While one sign of carrier conducts, the coefficient depends on how the relaxation time changes with energy, and not on its length. The second set of values has scattering in proportion to the density of states, which in doped crystals missed measurements by more, nearly always falling short, and sometimes had the wrong sign.", "Doping only moves the Fermi level in the static crystal's bands, which is crude at 10²¹ per cm³. Phonon drag and polarons are left out, and whether the crystal can be so doped or so heated isn't calculated."], "caution": "Some of these results are doubtful; see the notes after them.", "structure": {"cell": {"a": 6.648, "b": 6.565, "c": 6.712, "beta": 113.97}, "sites": [["Ru", "4e", 0.2233, 0.0003, 0.2062], ["Sb", "4e", 0.3591, 0.1396, 0.618], ["Te", "4e", 0.1538, 0.635, 0.3201]], "relaxed_in": "r²SCAN", "starting_structure": "a calculated one from the Materials Project"}, "values": {"net_doping_per_cm3": [1e+18, 1e+19, 1e+20, 1e+21], "seebeck_coefficient_microvolt_per_K": {"300 K": [-625, -428, -242, -112], "600 K": [-544, -548, -355, -177], "900 K": [50, -276, -398, -212]}, "seebeck_coefficient_with_scattering_by_density_of_states_microvolt_per_K": {"300 K": [-542, -346, -164, -53], "600 K": [-267, -458, -272, -123], "900 K": [251, -18, -331, -175]}, "seebeck_coefficient_by_axis_microvolt_per_K": {"best conducting": {"300 K": [-624, -427, -241, -117], "600 K": [-559, -551, -359, -181], "900 K": [12, -310, -399, -210]}, "second": {"300 K": [-630, -433, -248, -107], "600 K": [-586, -547, -354, -172], "900 K": [150, -191, -400, -216]}, "third": {"300 K": [-620, -423, -238, -109], "600 K": [-483, -543, -352, -176], "900 K": [-23, -319, -394, -211]}}, "conductivity_over_relaxation_time_1e18_per_ohm_m_s": {"300 K": [0.013, 0.13, 1.3, 13], "600 K": [0.015, 0.13, 1.3, 12], "900 K": [0.18, 0.21, 1.2, 12]}, "conductivity_over_relaxation_time_by_axis_1e18_per_ohm_m_s": {"best conducting": {"300 K": [0.015, 0.15, 1.5, 16], "600 K": [0.019, 0.15, 1.5, 16], "900 K": [0.21, 0.25, 1.5, 15]}, "second": {"300 K": [0.011, 0.11, 1.1, 12], "600 K": [0.014, 0.12, 1.2, 11], "900 K": [0.19, 0.19, 1.1, 11]}, "third": {"300 K": [0.011, 0.11, 1.1, 11], "600 K": [0.014, 0.11, 1.1, 10], "900 K": [0.15, 0.18, 1.0, 10]}}, "undoped_seebeck_coefficient_microvolt_per_K": {"600 K": 184, "900 K": 92}, "undoped_seebeck_coefficient_with_scattering_by_density_of_states_microvolt_per_K": {"600 K": 434, "900 K": 273}, "undoped_seebeck_coefficient_by_axis_microvolt_per_K": {"best conducting": {"600 K": 178, "900 K": 55}, "second": {"600 K": 290, "900 K": 188}, "third": {"600 K": 46, "900 K": 19}}, "undoped_conductivity_over_relaxation_time_1e18_per_ohm_m_s": {"600 K": 0.011, "900 K": 0.18}, "undoped_conductivity_over_relaxation_time_by_axis_1e18_per_ohm_m_s": {"best conducting": {"600 K": 0.013, "900 K": 0.21}, "second": {"600 K": 0.011, "900 K": 0.19}, "third": {"600 K": 0.008, "900 K": 0.15}}, "undoped_carriers_of_each_sign_per_cm3": {"600 K": 3e+17, "900 K": 5.9e+18}, "fermi_level_above_the_conduction_band_bottom_eV": {"300 K": [-0.12, -0.06, 0.01, 0.12], "600 K": [-0.3, -0.18, -0.06, 0.09], "900 K": [-0.36, -0.31, -0.15, 0.05]}, "conductivity_mass_in_electron_masses": {"300 K": [2.2, 2.2, 2.2, 2.2], "600 K": [2.2, 2.2, 2.2, 2.3], "900 K": [2.3, 2.3, 2.3, 2.3]}, "seebeck_mass_in_electron_masses": {"300 K": [2.8, 2.8, 3.0, 4.1], "600 K": [3.6, 3.6, 3.7, 3.9], "900 K": [3.6, 3.6, 3.6, 3.6]}, "highest_power_factor_over_relaxation_time_1e10_W_per_m_K2_s": {"300 K": 16, "600 K": 39, "900 K": 54}, "doping_at_that_power_factor_per_cm3": {"300 K": 1e+21, "600 K": 1e+21, "900 K": 1e+21}, "seebeck_coefficient_at_that_power_factor_microvolt_per_K": {"300 K": -112, "600 K": -177, "900 K": -212}, "gap_of_these_bands_eV": 0.69}, "ground_state": {"method": "r²SCAN", "program": "dft", "energy_above_hull_meV_per_atom": 18, "magnetic_order": "none"}, "notes_on_the_results": {"notes": ["The undoped crystal's own electrons and holes change the coefficient by 10 μV/K or more up to 10¹⁸ per cm³ at 600 K and up to 10¹⁹ at 900 K, and the second set's often at heavier doping and lower temperature too. Those values, of which some even have their sign reversed, hang on the gap, and on giving electrons and holes the same relaxation time. r²SCAN usually makes a gap too narrow. HSE06 gives these bands a gap of 1.05 eV.", "The bands have a gap of 0.69 eV, against a gap of 0.69 eV without spin–orbit coupling.", "Within 0.3 eV of their bottom, the conduction bands have minima at Γ (one valley), at the zone-boundary point k = (0.5, 0.5, −0.5) (one valley, 0.17 eV higher), at a point near k = (0.25, 0.5, 0.28) (2 valleys, 0.22 eV higher) and at a point near k = (0.55, 0.5, −0.43) (one valley, 0.25 eV higher). Here k is in the reciprocal axes of the conventional cell. Valleys with a barrier of under 15 meV between them count as one.", "The undoped values hang on the gap, and the coefficient above all on the assumption that electrons and holes have the same relaxation time. At 300 K the gap is too wide for the sums to give them.", "The highest power factor is sought among the dopings of 10¹⁷ to 10²¹ per cm³ that give the coefficient the carriers' own sign, and leave the Fermi level within 0.5 eV of the gap. At 300, 600 and 900 K it is still rising at one of those limits.", "The remaining notes are on the crystal's structure and ground state.", "The crystal lies 18 meV per atom above another structure of this formula, one from our own calculations in space group P2_1/c too but with its atoms arranged differently.", "Without spin–orbit coupling, a narrow gap in r²SCAN of a compound of Sb, Te, Hg or Tl can be too wide as well as too narrow."]}, "run_times": {"this_property": ["r²SCAN+SOC single point with band energies, 4 runs (12 atoms, 72 k-points): from 20 s (bands at 16 k-points) to 90 s (bands at 142 k-points) on 16 vCPUs (AMD EPYC), summing to 3.6 min.", "BoltzTraP2, band interpolation and Boltzmann transport (12 atoms, 13 bands, 308 irreducible k-points): 7 s on 4 vCPUs (AMD EPYC).", "BoltzTraP2, band interpolation and search for valleys (12 atoms, 13 bands, 308 irreducible k-points): 4 s on 4 vCPUs (AMD EPYC).", "Together these used 58 vCPU-minutes."]}}